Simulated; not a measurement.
{"material": "amorphous Si₆₃Al₃₇ oxynitride with 37% N", "nominal_atomic_percent": {"Al": 14.62, "N": 22.38, "O": 38.12, "Si": 24.88}, "how_its_cells_were_made": "The learned potential PET-MAD-S 1.6 cooled 6 melts of about 101 atoms (starting temperature 3900 to 4200 K) at 85 to 92 K/ps, with its pressure corrected to DFT's, to 45% of their starting temperature, and then to 300 K in a few ps. VASP, in r²SCAN+rVV10 without spin, then relaxed each glass's atoms and volume at 0 K. Springs kept the hot anions from pairing. So fast a quench leaves more disorder than a real glass has, and the composition may really crystallise or unmix.", "cell": "Number 5 of 6. One cell's values scatter about the glass's.", "atoms_in_the_cell": {"Al": 15, "N": 23, "O": 40, "Si": 26}, "structure": {"method": "A learned potential's quench, last relaxed in r²SCAN+rVV10 by our DFT code.", "cubic_cell_side_angstrom": 10.586, "positions_angstrom": {"Al": [[5.02, 5.63, 4.95], [10.39, 4.41, 6.47], [5.45, 5.78, 7.84], [3.55, 7.88, 6.51], [5.09, 2.84, 6.95], [0.38, 4.4, 9.36], [6.19, 8.22, 1.1], [7.05, 0.83, 7.45], [7.93, 3.55, 8.35], [9.03, 6.36, 4.81], [0.41, 7.93, 2.04], [6.76, 2.69, 2.17], [2.17, 1.03, 6.7], [9.79, 6.93, 10.33], [7.32, 4.2, 5.73]], "N": [[9.86, 1.3, 4.23], [8.62, 8.24, 4.98], [4.84, 3.89, 8.64], [8.48, 0.09, 6.53], [2.77, 3.12, 4.03], [3.02, 2.64, 7.14], [9.59, 3.53, 2.61], [4.63, 4.02, 5.65], [7.79, 7.98, 7.57], [3.22, 0.68, 5.15], [9.12, 4.01, 5.26], [0.24, 7.05, 4.48], [6.82, 5.69, 4.71], [3.99, 5.92, 3.27], [1.86, 7.42, 7.05], [2.23, 7.87, 1.9], [4.45, 1.01, 2.38], [10.47, 9.38, 3.02], [7.97, 1.96, 1.01], [3.39, 1.76, 9.94], [10.39, 3.79, 0.35], [7.18, 5.16, 7.41], [1.58, 4.88, 5.87]], "O": [[0.52, 6.25, 9.26], [5.34, 1.08, 6.82], [8.62, 6.26, 9.33], [10.56, 8.72, 8.64], [3.21, 10.02, 0.19], [0.86, 0.23, 9.95], [3.69, 4.2, 1.63], [4.3, 8.83, 3.35], [7.3, 4.07, 9.9], [4.57, 6.47, 6.43], [10.36, 1.14, 1.51], [6.22, 6.72, 2.13], [9.58, 6.12, 6.68], [7.4, 2.63, 3.83], [6.46, 9.99, 8.34], [2.06, 4.11, 9.18], [4.55, 9.21, 6.39], [6.47, 9.57, 2.15], [0.46, 1.48, 6.65], [10.27, 8.53, 0.44], [5.43, 7.35, 8.62], [8.68, 6.07, 3.05], [5.95, 0.49, 0.04], [5.23, 5.41, 0.18], [2.75, 7.46, 4.8], [1.34, 4.97, 2.6], [10.33, 6.32, 1.32], [6.29, 4.45, 2.37], [5.78, 0.0, 4.51], [8.79, 10.45, 10.02], [4.54, 7.88, 0.71], [1.76, 0.8, 2.93], [7.61, 1.75, 8.9], [5.46, 2.81, 0.67], [7.01, 2.77, 6.83], [9.81, 3.84, 8.1], [2.55, 10.55, 8.04], [0.22, 9.74, 5.63], [2.35, 7.96, 9.68], [7.18, 8.3, 10.3]], "Si": [[4.68, 0.05, 5.72], [3.28, 7.6, 3.22], [7.54, 0.92, 10.33], [0.16, 0.48, 2.94], [2.93, 3.73, 5.73], [3.06, 8.39, 0.49], [10.21, 8.67, 4.52], [9.56, 2.52, 1.21], [1.45, 6.61, 5.58], [10.52, 4.72, 1.8], [8.23, 9.02, 6.36], [2.46, 0.33, 9.6], [3.07, 1.43, 3.62], [6.62, 8.46, 8.78], [3.23, 3.13, 8.81], [5.28, 10.13, 3.04], [8.32, 6.37, 7.75], [10.23, 9.76, 9.9], [4.93, 5.38, 1.77], [9.04, 2.83, 4.04], [7.14, 5.76, 3.09], [1.22, 7.6, 8.57], [5.75, 4.02, 10.11], [2.8, 4.44, 2.94], [9.99, 0.58, 5.81], [4.62, 1.33, 0.58]]}}, "density": {"method": "The volume that VASP's r²SCAN+rVV10 gave after the learned potential's quench.", "known_error": "It was 4% from the measured density (root mean square) in 45 oxide glasses and dense films.", "g_per_cm3": 2.94}, "thermal_conductivity": {"method": "Calculated by the harmonic theory of Allen and Feldman, in r²SCAN+rVV10 without spin, by our plane-wave PAW DFT code. That relaxed the cell's atoms again at its volume, to 0.003 eV/Å, and found its force constants by perturbation theory, at 500 eV and Γ. They were interpolated to 4×4×4 wavevectors, with the long-ranged forces of the Born charges. A mode's diffusivity sums its couplings to the others by the heat flux, and we gave that sum's delta function a Gaussian's standard deviation of 1.6 meV, which is four spacings of the lower half of the modes. The modes have Bose–Einstein statistics, and the structure is frozen at every temperature. Anharmonicity, the long free paths of sound waves, any electrons' heat and a film's interfaces are left out.", "known_error": "It usually reads low, and it failed its check on films. For about 55 bulk oxide glasses at room temperature, it gave a median 0.8 of the measured value, and 0.65 to 1.1 for eight in ten. About a quarter of those were measured as diffusivities, which we multiplied by our own heat capacities. For 19 oxide and nitride films the median was 0.8 too, but that range was 0.5 to 1.6, and it predicted the changes between one laboratory's films no better than assuming none. In–Zn and In–Ga–Zn oxides read 0.45 to 0.75, and no oxide of Hf or Zr could be checked. Other temperatures are nearly unchecked, and the cold values can be much lower still, as Si₃N₄'s was at 100 K.", "at_300_k_w_per_m_k": 1.26, "along_x_y_and_z_at_300_k_w_per_m_k": [1.17, 1.28, 1.33], "by_temperature_w_per_m_k": {"100 K": 0.498, "150 K": 0.778, "200 K": 0.988, "250 K": 1.14, "300 K": 1.26, "400 K": 1.41, "500 K": 1.51, "600 K": 1.57}}, "dielectric_response": {"method": "Perturbation theory in r²SCAN+rVV10 by our DFT code, on a shifted 2×2×2 mesh, with the ions' part from the harmonic modes at Γ. One soft mode can dominate that part in a cell.", "known_error": "These weren't themselves checked against measurements. In 356 oxide cells both constants were a median 2% above those of a method in VASP, whose static constant erred by about 25% against measured oxides. That one was 1.6 to 1.8 times too high for five of nine films with much La or Zr, and only 0.4 to 0.6 of the four highest measured constants, those of Nb₂O₅, SrTa₂O₆, LaLuO₃ and a bismuth borate.", "electronic_dielectric_constant": 3.15, "static_dielectric_constant": 7.84, "mean_born_charges_e": {"Al": 2.82, "N": -2.21, "O": -1.88, "Si": 3.21}}, "run_times": ["r²SCAN+rVV10 relaxation, perturbation theory with a field and Allen–Feldman sums in our DFT code (104 atoms): 375 s on 16 vCPUs (AMD EPYC)."]}